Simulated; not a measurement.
{"formula": "Nb2VO6", "space_group": "P4_2/mnm", "property": "electronic permittivity and Born charges", "method": {"name": "HSE06 perturbation theory, with the ions held, on the structure from r²SCAN+U (U = 1 eV on V), in its magnetic order and averaged over that order's domains", "program": "dft", "known_error": "In our tests of HSE06 on 15 magnetic insulators, beside four in which it gave no value or didn't finish, the electronic permittivity was typically 6% from the measured one, and no crystal's mean error was much over 10%, except in two compounds of Eu, whose values were 20 and 51% too high."}, "notes": ["The indices and the reflectance, at normal incidence, hold well below the gap and above the vibrations, and the polarisability is by Clausius and Mossotti's relation. A single permittivity is a mean over directions, and the single index and the reflectance follow from the mean electronic permittivity. The principal indices are listed lowest first, and the birefringence is their spread.", "Tensors have x along a and y in the plane of a and b, and a Born tensor is that of the atom at its site's listed position, with a row for each direction of the field. An element's sites are numbered in the structure's order.", "The remaining notes are on the crystal's structure and ground state.", "In our tests on oxides, the gap in r²SCAN with a U missed measured ones by 0.5 eV on average, and was about as often too wide as too narrow.", "r²SCAN+U can choose the wrong magnetic order, or give one to a crystal that really has none."], "caution": "Some of these results are doubtful; see the notes after them.", "values": {"electronic_permittivity": 7.83, "refractive_index": 2.8, "principal_refractive_indices": [2.664, 2.664, 3.048], "birefringence": 0.384, "reflectance_below_the_gap": 0.224, "electronic_polarisability_Å3_per_formula_unit": 17.2, "electronic_permittivity_tensor": [[7.1, 0, 0], [0, 7.1, 0], [0, 0, 9.29]], "born_charges_e": [{"site": "Nb", "mean": 8.2, "tensor": [[7.38, 1.0, 0], [1.0, 7.38, 0], [0, 0, 9.83]]}, {"site": "V", "mean": 0.99, "tensor": [[1.58, 0.29, 0], [0.29, 1.58, 0], [0, 0, -0.19]]}, {"site": "O1", "mean": -2.86, "tensor": [[-1.87, -0.65, 0], [-0.65, -1.87, 0], [0, 0, -4.86]]}, {"site": "O2", "mean": -2.91, "tensor": [[-3.15, -1.97, 0.98], [-1.97, -3.15, 0.98], [0.16, 0.16, -2.44]]}]}, "structure": {"cell": {"a": 4.778, "c": 9.104}, "sites": [["Nb", "4e", 0, 0, 0.3302], ["V", "2a", 0, 0, 0], ["O", "4f", 0.3111, 0.3111, 0], ["O", "8j", 0.2966, 0.2966, 0.3259]], "relaxed_in": "r²SCAN+U (U = 1 eV on V)", "starting_structure": "a guess, made by putting other elements into another crystal's structure, and relaxing or resizing it with learned potentials"}, "ground_state": {"method": "r²SCAN+U", "program": "dft", "energy_above_hull_meV_per_atom": 0, "magnetic_order": "antiferromagnetic"}, "notes_on_the_results": {"notes": ["Where the gap without exact exchange is narrow or closed, as it is here, HSE06's electronic permittivity can be far off.", "The structure's stability wasn't tested in HSE06. In r²SCAN+U a vibration at Γ is imaginary, at 63i cm⁻¹."]}, "run_times": {"this_property": ["HSE06 single point (36 atoms, 24 k-points, spin-polarised): 11 min on 16 vCPUs (AMD EPYC).", "HSE06 DFPT permittivity and Born charges with their ground state (36 atoms, 24 k-points, spin-polarised): 88 min on 32 vCPUs (AMD EPYC).", "Together these used 50 vCPU-hours."]}}